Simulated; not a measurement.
{"material": "amorphous InGaZnO₄", "defect": "interstitial Zn", "method": "These results are calculated by density functional theory, in the hybrid HSE06 unless a key names another functional. The film is modelled by 6 periodic cells, with no surface, which were chosen from 8 for a low energy and a wide gap. First the learned potential PET-MAD-S 1.6 quenched them from the melt at about 60 K/ps, with springs to keep hot anions from pairing. r²SCAN then aged each by keeping whichever of over 100 local disturbances lowered it, and r²SCAN+rVV10 relaxed it to zero stress. Plain r²SCAN then relaxed its atoms once more. Each site is a random hollow of a cell. The film only relaxes about the defect, and isn't melted or annealed with it. The search can move the defect by a bond or more, and to another place at each charge. Our plane-wave PAW DFT code relaxed each charge at fixed volume and spin, first in r²SCAN (500 eV) from distorted starts and from the neighbouring charges' structures, and then in HSE06 (450 eV) from the best of those, at the k-point (¼, ¼, ¼), with Γ too for the band edges. Spin–orbit coupling and zero-point motion are left out. Charged cells have Kumagai and Oba's correction, and vertical levels that of Gake et al., both in our own code, with the film's dielectric constants from perturbation theory in r²SCAN, at Γ in one to three of its cells.", "known_error": "In our tests, mostly on vacancies, H and main-group guests in oxides and nitrides, a site's thermodynamic level in HSE06 moved by 0.05 eV in VASP at the same structures (root mean square), by 0.2 in a cell four times as large, and by 0.2 with 60% more starts, which moved a mean of six sites by 0.1. Most hardly moved, and a few by 1 eV or more. Those starts moved HSE06's vertical levels by 0.4 eV, and formation energies in both HSE06 and r²SCAN by 0.2, apart from two sites in Si₃N₄. Where we compared them, HSE06's gaps of such cells lay from about 1.5 eV under measured ones (SiO₂ and AlN) to about 1 over (Nb₂O₅), so whether a level near an edge is in a real film's gap isn't settled.", "check_against_measurements": "In HSE06, eleven vertical levels in amorphous oxides were 0.9 eV from measured absorption, photoemission and detrapping energies (root mean square), which misses our bar of 0.6, though an absorption also has the attraction that these leave out. The error in a change was 1.2 eV, against 2.1 for predicting none. HSE06's thermodynamic levels in two silicate glasses failed against redox potentials in melts: under 80% of pairs were in order, and changes were worse than predicting none. A melt compensates each charge and these cells don't, and the errors follow the defect's charge, by about 1 eV for each unit.", "definitions": "A level is the Fermi level at which two relaxed charges are equal in energy, whatever barrier lies between them. A vertical level keeps the atoms of its first charge, and has no attraction between electron and hole. Each method's edges are its own highest filled and lowest empty levels of the same cell with nothing added. They can be tail states, and they and the film's own traps can lie on the miscoordinated atoms that a fast quench leaves. U is the level at which a charge gains an electron less that at which it loses one. It is given only at sites where every carrier is on or beside the defect, so its mean needn't be the difference of the mean levels. A carrier counts as spread if under about half of it lies in a sphere of 15 atoms' volume. So small a cell can't hold a shallow, hydrogen-like state. A state with no unpaired electron is spin-restricted. Each method has its own state of each charge, which is the lowest that it found, except that one with a spread carrier has to be 0.7 eV lower to count, and one with a carrier trapped elsewhere 0.5 eV. Charges that weren't tried can be lower, as the film itself can trap further carriers. A bond is any contact within 0.45 Å of the covalent radii's sum that no third atom bridges at over 80°. Formation energies have the Fermi level at the method's own valence edge, and exchange atoms with hcp Zn. They leave out what the glass itself gained, where undoing the defect shows a gain. An atom's spin or share is that in its Voronoi cell.", "charges_tried": ["+2", "+1", "0"], "site": "4 of 6", "place_angstrom": [1.35, 7.12, 6.32], "the_host_cells_atoms_by_number_of_bonds_in_r2scan": {"Ga": {"4": 9, "5": 5, "6": 1}, "In": {"5": 5, "6": 10}, "O": {"3": 24, "4": 36}, "Zn": {"4": 11, "5": 4}}, "structure_before_relaxing_made_from_the_r2scan_host": {"lattice_angstrom": [[10.903, -0.011, -0.027], [-0.012, 10.698, -0.102], [-0.027, -0.1, 10.955]], "positions_angstrom": {"Ga1": [5.69, 5.49, 4.15], "Ga2": [9.83, 1.01, 4.79], "Ga3": [9.52, 4.23, 11.1], "Ga4": [4.11, -0.54, 3.29], "Ga5": [3.78, 9.61, 0.17], "Ga6": [2.34, 6.7, 9.95], "Ga7": [9.78, 8.36, 5.24], "Ga8": [8.16, 7.44, -0.08], "Ga9": [10.02, 4.22, 5.88], "Ga10": [1.46, 1.82, 6.13], "Ga11": [1.55, 4.39, 7.52], "Ga12": [-0.01, 6.71, 0.47], "Ga13": [7.14, 2.9, 5.71], "Ga14": [5.01, 8.21, 5.47], "Ga15": [5.27, 1.11, 8.09], "In16": [8.59, 1.51, 8.51], "In17": [2.72, 9.09, 8.07], "In18": [6.26, 4.55, 12.26], "In19": [7.21, 10.22, 10.59], "In20": [3.75, 6.66, 1.92], "In21": [1.58, 0.93, 1.96], "In22": [7.14, 10.53, 5.3], "In23": [9.68, 1.56, 0.81], "In24": [7.26, 4.57, 8.95], "In25": [11.16, 9.44, 10.3], "In26": [0.88, 8.36, 2.6], "In27": [9.12, 5.59, 3.28], "In28": [4.13, 5.8, 7.1], "In29": [4.2, 4.17, -1.23], "In30": [3.87, 2.98, 3.33], "O31": [9.85, 7.59, 10.16], "O32": [3.21, 2.49, 10.66], "O33": [10.76, 5.06, 7.33], "O34": [8.02, 0.63, 1.49], "O35": [9.54, 3.87, 1.92], "O36": [7.96, 1.67, 4.49], "O37": [6.08, 3.6, 10.45], "O38": [9.01, 0.54, 6.68], "O39": [3.69, 0.23, 8.37], "O40": [5.23, 7.38, 3.78], "O41": [9.3, 10.7, 9.89], "O42": [10.69, 9.85, 1.39], "O43": [1.63, 2.57, 7.81], "O44": [3.7, 7.79, 6.78], "O45": [4.45, 4.93, 2.85], "O46": [3.91, 9.66, 4.97], "O47": [2.21, 10.51, 0.02], "O48": [7.72, 8.63, 1.25], "O49": [5.56, 3.63, 4.93], "O50": [2.52, 4.99, 6.0], "O51": [9.61, 8.48, 7.1], "O52": [2.04, 9.99, 3.12], "O53": [8.32, 4.37, 5.25], "O54": [5.74, 2.71, 2.07], "O55": [2.07, 6.73, 3.03], "O56": [0.3, 5.04, -0.19], "O57": [-0.04, 4.95, 4.36], "O58": [3.71, 8.11, 9.82], "O59": [3.05, 5.4, 11.16], "O60": [10.59, 1.43, 3.07], "O61": [8.25, 6.23, 7.98], "O62": [0.65, 8.06, 4.85], "O63": [8.11, 5.48, 10.88], "O64": [6.79, 0.59, 8.94], "O65": [1.24, 7.59, 8.7], "O66": [5.65, 6.68, 0.85], "O67": [0.68, 2.01, 0.3], "O68": [3.73, 1.06, 2.41], "O69": [1.96, 3.17, 2.44], "O70": [5.79, 6.15, 5.9], "O71": [6.55, 8.85, 6.33], "O72": [7.79, 3.18, 7.49], "O73": [5.41, 5.67, 8.77], "O74": [10.7, 2.55, 5.58], "O75": [2.7, 5.26, 8.66], "O76": [1.02, 10.36, 8.58], "O77": [4.71, 2.93, 8.02], "O78": [8.9, 2.84, 10.13], "O79": [7.13, 5.43, 2.98], "O80": [0.73, 0.15, 5.84], "O81": [7.06, 8.27, 9.62], "O82": [9.15, 9.87, 4.26], "O83": [2.93, 2.13, 5.09], "O84": [6.08, 10.27, 3.39], "O85": [8.66, 7.05, 4.75], "O86": [10.09, 7.01, 2.05], "O87": [5.94, 1.32, 6.31], "O88": [4.17, 8.82, 1.79], "O89": [1.47, 7.77, 0.44], "O90": [5.23, 10.69, 0.02], "Zn91": [7.69, 8.19, 7.76], "Zn92": [10.29, 6.86, 8.16], "Zn93": [1.55, 6.1, 4.72], "Zn94": [0.2, 3.35, 3.21], "Zn95": [1.78, 3.77, 0.58], "Zn96": [10.51, 10.23, 7.29], "Zn97": [5.43, 7.18, 9.97], "Zn98": [4.33, 2.7, 6.2], "Zn99": [8.96, 9.74, 2.29], "Zn100": [1.98, 9.57, 5.04], "Zn101": [7.74, 6.07, 6.13], "Zn102": [6.83, 1.35, 2.84], "Zn103": [2.18, 1.23, 9.48], "Zn104": [4.72, 1.74, 0.7], "Zn105": [6.16, 8.3, 2.34], "Zn106": [1.35, 7.12, 6.32]}}, "gap_in_hse06_ev": 2.78, "gap_in_r2scan_ev": 1.63, "levels": [{"charges": "+2/+1", "above_valence_edge_in_hse06_ev": null, "below_conduction_edge_in_hse06_ev": null, "notes_on_hse06": ["Here there is no value, as a carrier is spread over the cell at charge +1."]}, {"charges": "+1/0", "above_valence_edge_in_hse06_ev": null, "below_conduction_edge_in_hse06_ev": null, "notes_on_hse06": ["Here there is no value, as a carrier is spread over the cell at charge +1."]}, {"charges": "+2/0", "above_valence_edge_in_hse06_ev": 3.0, "below_conduction_edge_in_hse06_ev": -0.21, "above_valence_edge_in_r2scan_ev": 2.09, "notes_on_hse06": ["Here it lies above the conduction edge, so charge 0 is at best metastable."]}], "states_in_hse06": [{"charge": "+2", "unpaired_electrons": 0, "lowest_of_the_charges_tried_at_fermi_levels": "throughout the gap", "formation_energy_in_r2scan_ev": -3.82, "correction_included_in_hse06_ev": 0.8, "bonds_of_the_added_Zn": "O at 1.96, O at 1.99, O at 2.01, O at 2.22 Å", "Zn_atoms_that_moved_over_1.2_angstrom_and_may_have_moved_the_defect": 1, "unpaired_electrons_tried_in_either_method": [0], "starts": {"HSE06": 1, "r²SCAN": 7}, "largest_force_ev_per_angstrom": 0.034, "relaxed_positions_of_atoms_that_moved_over_0.15_angstrom": {"Ga2": [9.77, 1.02, 4.93], "Ga3": [9.57, 4.41, 11.03], "Ga6": [2.38, 6.7, 9.79], "Ga8": [8.41, 7.54, -0.05], "Ga12": [0.72, 6.35, 1.05], "In18": [6.49, 4.53, 12.15], "In21": [1.42, 0.64, 2.05], "In23": [9.56, 1.72, 0.56], "In26": [0.61, 8.33, 2.86], "O31": [9.9, 7.72, 9.97], "O33": [10.81, 5.17, 7.23], "O35": [9.37, 3.83, 1.79], "O44": [3.58, 7.75, 6.64], "O45": [4.01, 5.07, 3.33], "O50": [2.39, 5.18, 6.0], "O52": [2.06, 9.75, 3.14], "O54": [5.59, 2.81, 2.06], "O55": [1.81, 6.59, 2.6], "O56": [0.46, 4.95, -0.07], "O57": [-0.06, 4.83, 4.22], "O60": [10.66, 1.31, 3.29], "O62": [0.61, 8.09, 5.01], "O65": [1.39, 7.46, 8.25], "O67": [0.64, 1.97, 0.64], "O68": [3.56, 1.04, 2.48], "O69": [1.91, 3.56, 2.61], "O74": [10.64, 2.54, 5.76], "O78": [9.05, 3.02, 9.95], "O80": [0.81, 0.13, 5.99], "O83": [2.85, 2.28, 5.14], "O86": [10.1, 6.89, 1.93], "O89": [1.48, 7.75, 0.14], "Zn92": [10.16, 6.87, 8.23], "Zn93": [1.93, 5.1, 3.96], "Zn94": [0.01, 3.18, 3.02], "Zn95": [1.81, 3.6, 0.64], "Zn99": [8.92, 9.96, 2.32], "Zn100": [2.08, 9.74, 5.07], "Zn106": [1.53, 6.96, 6.33]}}, {"charge": "+1", "unpaired_electrons": 1, "carriers": "some spread over the cell", "bonds_of_the_added_Zn": "O at 1.97, O at 1.99, O at 2.02, O at 2.19 Å", "Zn_atoms_that_moved_over_1.2_angstrom_and_may_have_moved_the_defect": 1, "atoms_with_most_spin": [{"atom": "In17", "spin": 0.05, "from_the_added_atom_angstrom": 3.0, "bonds": "O at 2.04, O at 2.15, O at 2.18, O at 2.19, O at 2.23 Å"}], "unpaired_electrons_tried_in_either_method": [1], "starts": {"HSE06": 2, "r²SCAN": 19}, "largest_force_ev_per_angstrom": 0.029, "relaxed_positions_of_atoms_that_moved_over_0.15_angstrom": {"Ga3": [9.58, 4.41, 11.03], "Ga6": [2.38, 6.7, 9.78], "Ga8": [8.42, 7.54, -0.04], "Ga12": [0.73, 6.36, 1.03], "In18": [6.49, 4.53, 12.14], "In21": [1.42, 0.64, 2.04], "In23": [9.56, 1.72, 0.56], "In26": [0.61, 8.34, 2.86], "O31": [9.9, 7.71, 9.97], "O35": [9.37, 3.83, 1.79], "O44": [3.6, 7.7, 6.64], "O45": [4.01, 5.07, 3.33], "O50": [2.39, 5.16, 5.99], "O52": [2.06, 9.76, 3.15], "O54": [5.6, 2.81, 2.06], "O55": [1.8, 6.6, 2.59], "O56": [0.46, 4.96, -0.08], "O57": [-0.06, 4.84, 4.21], "O60": [10.64, 1.31, 3.27], "O62": [0.61, 8.09, 5.01], "O65": [1.39, 7.45, 8.25], "O67": [0.64, 1.98, 0.62], "O68": [3.56, 1.04, 2.47], "O69": [1.91, 3.56, 2.61], "O74": [10.64, 2.54, 5.74], "O78": [9.05, 3.03, 9.94], "O86": [10.09, 6.89, 1.91], "O89": [1.49, 7.76, 0.14], "Zn93": [1.94, 5.11, 3.96], "Zn94": [0.01, 3.19, 3.02], "Zn95": [1.81, 3.6, 0.64], "Zn99": [8.93, 9.96, 2.31], "Zn100": [2.07, 9.73, 5.08], "Zn106": [1.56, 6.97, 6.33]}}, {"charge": "0", "unpaired_electrons": 0, "carriers": "on or beside the defect", "formation_energy_in_r2scan_ev": 0.37, "bonds_of_the_added_Zn": "O at 2.00, O at 2.01, O at 2.03, O at 2.17, In at 2.91 Å", "shortest_new_or_shortened_unbridged_contacts_between_the_films_cations": ["In17–Zn100 at 2.66 Å"], "other_minima": [{"uncorrected_energy_over_this_in_hse06_ev": 0.17, "unpaired_electrons": 0, "carriers": "some spread over the cell"}, {"uncorrected_energy_over_this_in_hse06_ev": 0.64, "unpaired_electrons": 2, "carriers": "some away from the defect"}], "unpaired_electrons_tried_in_either_method": [0, 2], "starts": {"HSE06": 3, "r²SCAN": 33}, "largest_force_ev_per_angstrom": 0.027, "relaxed_positions_of_atoms_that_moved_over_0.15_angstrom": {"Ga2": [9.79, 0.93, 4.93], "Ga6": [2.37, 6.78, 9.73], "Ga14": [5.03, 8.06, 5.43], "Ga15": [5.35, 1.35, 8.24], "In17": [2.85, 9.46, 7.82], "In21": [1.45, 0.66, 2.1], "In23": [9.62, 1.68, 0.72], "In26": [0.88, 8.23, 2.85], "In28": [4.29, 5.44, 7.01], "O32": [3.17, 2.62, 10.75], "O35": [9.46, 3.79, 1.82], "O39": [3.81, 0.49, 8.66], "O42": [10.79, 9.72, 1.54], "O44": [3.75, 7.42, 6.62], "O46": [4.08, 9.62, 4.97], "O50": [2.36, 5.09, 5.98], "O52": [2.08, 9.85, 3.3], "O57": [-0.11, 4.78, 4.26], "O58": [3.69, 8.23, 9.65], "O59": [3.09, 5.55, 11.06], "O60": [10.6, 1.32, 3.22], "O62": [0.63, 8.04, 5.02], "O64": [6.82, 0.8, 9.11], "O65": [1.19, 7.32, 8.34], "O67": [0.7, 2.09, 0.71], "O68": [3.57, 1.07, 2.48], "O69": [1.99, 3.69, 2.7], "O70": [5.88, 6.0, 5.81], "O74": [10.58, 2.51, 5.74], "O76": [0.96, 10.44, 8.73], "O77": [4.69, 3.16, 7.89], "O78": [9.04, 2.91, 10.02], "O86": [10.22, 6.93, 2.07], "O89": [1.5, 7.85, 0.19], "Zn93": [1.82, 5.19, 4.06], "Zn94": [0.09, 3.19, 3.05], "Zn95": [1.82, 3.86, 0.72], "Zn98": [4.3, 2.44, 6.13], "Zn100": [2.08, 9.67, 5.28], "Zn106": [1.78, 7.14, 6.43]}}]}